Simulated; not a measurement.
{"formula": "MgInAl2", "space_group": "P4mm", "property": "electric field gradients and quadrupole couplings", "method": {"name": "r²SCAN", "program": "dft", "known_error": "In our tests on 74 crystals, 83 quadrupole couplings of various elements lay typically 10% from the measured ones, and within 25% four times in five, though small ones can be far off."}, "notes": ["The gradients are for atoms at rest. Vzz is the tensor's principal value of largest size. A coupling is the size of eQVzz/h, for the isotope's tabulated quadrupole moment Q (Stone, IAEA, INDC(NDS)-0833, 2021). A site's number counts its element's sites in the structure's order.", "Spin–orbit coupling is left out, which can move the gradients at and beside In. In our tests it moved some heavy elements' by next to nothing, and Bi's in Bi₂Se₃ by over half."], "caution": "Some of these results are doubtful; see the notes after them.", "values": {"sites": {"Mg": {"Vzz_1e21_V_per_m2": 0.06, "asymmetry": 0.0, "isotope": "25Mg", "quadrupole_coupling_size_MHz": 0.272, "highest_NQR_line_MHz": 0.081}, "In": {"Vzz_1e21_V_per_m2": -1.31, "asymmetry": 0.0, "isotope": "115In", "quadrupole_coupling_size_MHz": 24.4, "highest_NQR_line_MHz": 4.07}, "Al1": {"Vzz_1e21_V_per_m2": 0.1, "asymmetry": 0.0, "Vzz_axis": "along c", "isotope": "27Al", "quadrupole_coupling_size_MHz": 0.367, "highest_NQR_line_MHz": 0.11}, "Al2": {"Vzz_1e21_V_per_m2": -0.67, "asymmetry": 0.0, "Vzz_axis": "along c", "isotope": "27Al", "quadrupole_coupling_size_MHz": 2.38, "highest_NQR_line_MHz": 0.713}}}, "structure": {"cell": {"a": 3.039, "c": 8.486}, "sites": [["Mg", "1a", 0, 0, 0], ["In", "1b", 0.5, 0.5, 0.2762], ["Al", "1a", 0, 0, 0.5405], ["Al", "1b", 0.5, 0.5, 0.7567]], "relaxed_in": "r²SCAN", "starting_structure": "a calculated one from the Alexandria database"}, "ground_state": {"method": "r²SCAN", "program": "dft", "energy_above_hull_meV_per_atom": 119, "magnetic_order": "none"}, "notes_on_the_results": {"notes": ["By Löwdin's projections, Al1's p orbital along the axis of Vzz holds 0.63 electrons, and the two across it 0.64 each on average; Al2's p orbital along the axis of Vzz holds 0.95 electrons, and the two across it 0.75 each on average. These counts move charge from anions to cations, so they compare only between sites with like neighbours, and to about 0.03 electron. In our tests such counts followed large changes of a gradient, but not always those of about 10%.", "At Mg and In, a coarser mesh of k-points may change the gradient by up to a quarter, or by 0.04 × 10²¹ V/m² where it is small."]}, "run_times": {"this_property": ["r²SCAN single point with electric field gradients (4 atoms, 12,996 k-points): 15 s on 16 vCPUs (AMD EPYC).", "r²SCAN single point with electric field gradients (4 atoms, 5,054 k-points): 22 s on 4 vCPUs (AMD EPYC).", "r²SCAN single point (4 atoms, 2,700 k-points): 23 s on 4 vCPUs (Intel Xeon).", "Together these used 7.0 vCPU-minutes."]}}